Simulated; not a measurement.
{"formula": "Cs2TiSe4", "space_group": "C2/m", "property": "band gap", "method": {"name": "HSE06, without phonons or spin–orbit coupling, but for the values that name the coupling", "program": "dft", "known_error": "In our tests on 150 semiconductors to which it gave 1 to 4 eV, HSE06 missed the measured gap by 0.3 eV on average, and was up to about 1 eV too narrow in ionic ones."}, "notes": ["Coordinates of k are in the reciprocal axes of the conventional cell."], "values": {"band_gap_eV": 2.5, "gap_type": "indirect", "valence_top_at": "zone-boundary point k = (1, 0, 0)", "conduction_bottom_at": "zone-boundary point k = (0, 0, 0.5)", "least_direct_gap_eV": 2.53, "least_direct_gap_at": "zone-boundary point k = (0, 0, 0.5)", "band_gap_with_spin_orbit_eV": 2.48}, "structure": {"cell": {"a": 15.093, "b": 7.721, "c": 10.198, "beta": 121.68}, "sites": [["Cs", "4i", 0.0889, 0, 0.347], ["Cs", "4i", 0.341, 0, 0.2196], ["Ti", "4i", 0.3536, 0, 0.8111], ["Se", "4i", 0.1852, 0, 0.7594], ["Se", "4i", 0.3738, 0, 0.5995], ["Se", "8j", 0.0861, 0.2415, 0.0231]], "relaxed_in": "r²SCAN+rVV10", "starting_structure": "a calculated one from the Open Quantum Materials Database"}, "ground_state": {"method": "r²SCAN+rVV10", "program": "dft", "energy_above_hull_meV_per_atom": 39, "band_gap_eV": 1.82, "magnetic_order": "none"}, "notes_on_the_results": {"notes": ["The gap with spin–orbit coupling is HSE06's, less the 0.02 eV that the coupling takes from the gap in r²SCAN on this structure."]}, "run_times": {"this_property": ["HSE06 single point with band energies (14 atoms, 3×3×3 k-mesh, bands at 6 k-points): 55 s on 32 vCPUs (Intel Xeon).", "r²SCAN single point (14 atoms, 24 k-points): 14 s on 4 vCPUs (Intel Xeon).", "r²SCAN single point (14 atoms, 96 k-points): 10 s on 16 vCPUs (Intel Xeon).", "r²SCAN single point with band energies, 2 runs (14 atoms, 24 k-points): 13 s (bands at 32 k-points) and 19 s (bands at 61 k-points) on 16 vCPUs (Intel Xeon).", "r²SCAN single point with band energies (14 atoms, 24 k-points, bands at 10 k-points): 25 s on 4 vCPUs (Intel Xeon).", "r²SCAN+SOC single point with band energies (14 atoms, 24 k-points, with a search for the band edges over many further k-points): 19 s on 16 vCPUs (AMD EPYC).", "Together these used 48 vCPU-minutes.", "Of these, the runs added for a study of the band edges with spin–orbit coupling (methods run: r²SCAN, r²SCAN+SOC) used 19 vCPU-minutes.", "A calculation may also rest on runs that weren't added for it."]}}